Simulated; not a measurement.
{"formula": "Mg3NbRh4", "space_group": "I4/mmm", "property": "optical response and colour of a metal", "method": {"name": "r²SCAN", "program": "dft", "known_error": "In our tests on 21 metals, its reflectance near 633 nm missed the measured one by 4 percentage points in the median, but by 19 to 28 in copper, TiN and AuAl₂, and in an earlier test by 38 in VN."}, "notes": ["The spectrum is that of independent particles, without local fields or spin–orbit coupling. The free electrons' damping isn't calculated, but taken as 0.1 eV. The transitions between bands are smeared by 0.1 eV, and their lifetimes, which would smooth peaks and dips, are left out.", "A reflectance is a flat surface's at normal incidence, and the colour is that of its mirror reflection in daylight. They and ε are means over polarisations. The film is free-standing and has that mean ε, and the sunlight is AM1.5G. The sphere is far smaller than the wavelength, and a value for a range is a mean over photon energy. The dip is the lowest clear local minimum from 390 to 750 nm, and its place is only rough.", "The lowest plasmon is taken as the first energy at which ε₁ rises through zero with an ε₂ under 2, or under 5 if that zero is sharp. The strongest peak of energy loss can lie far higher. Over 8 eV ε₁ often grazes zero, so the plasmon can be many eV wide, and another zero could have counted. Its energy hasn't been tested against measurement."], "caution": "The crystal's structure or ground state is in some doubt; see the notes after the results.", "values": {"unscreened_plasma_energy_of_free_electrons_eV": 3.92, "least_unscreened_plasma_energy_over_polarisations_eV": 3.83, "polarisation_of_plasmon_and_onset": "none, as they are those of the mean ε", "lowest_plasmon_eV": 14.2, "interband_onset_eV": null, "reflectance_percent": {"450 nm": 54, "550 nm": 54, "633 nm": 55, "650 nm": 56}, "permittivity_at_633_nm": {"ε1": -0.3, "ε2": 22}, "dip_in_reflectance": {"wavelength_nm": 420, "reflectance_percent": 50}, "interband_ε2": {"0.5 eV": 64, "0.75 eV": 44, "1 eV": 41, "1.25 eV": 30, "1.5 eV": 29, "2 eV": 21, "3 eV": 16, "5 eV": 8.5}, "plasmonic_quality_−ε1/ε2_at_633_nm": 0.01, "colour_CIELAB": {"L*": 78, "a*": 0, "b*": 1, "C*": 1}, "sunlight_absorbed_by_an_opaque_piece_percent": 41, "daylight_through_a_10_nm_film_percent": 21, "width_of_hyperbolic_range_eV": 0.0, "absorption_of_a_small_sphere_in_water_um2_per_um3": {"400 to 700 nm": 14, "700 to 1350 nm": 4.5}, "mean_interband_ε2_from_800_to_2500_nm": 40}, "structure": {"cell": {"a": 4.383, "c": 12.46}, "sites": [["Mg", "2a", 0, 0, 0], ["Mg", "4e", 0, 0, 0.2467], ["Nb", "2b", 0, 0, 0.5], ["Rh", "8g", 0, 0.5, 0.1222]], "relaxed_in": "r²SCAN", "starting_structure": "a guess, made by putting other elements into another crystal's structure, and relaxing or resizing it with learned potentials"}, "ground_state": {"method": "r²SCAN", "program": "dft", "energy_above_hull_meV_per_atom": 0, "magnetic_order": "none"}, "notes_on_the_results": {"notes": ["The free electrons' plasma energy is 3.92 eV (4.0 across c and 3.8 along c). The mean ε₁ first rises through zero at 0.84 eV, but with an ε₂ of 45 that is too damped to count as a plasmon. The lowest zero that is sharp, or has little loss, is the plasmon at 14.20 eV.", "Up to 8 eV, the mean ε₂ of the transitions between bands has a local peak of 65 at 0.5 eV. It is already over 1 at 0.3 eV, the lowest energy that is looked at, so no onset is given. A clear window, in which it stays under 1 just above the plasmon, is looked for only where the plasmon lies under 5 eV.", "At 633 nm, depending on the polarisation, it reflects 57% across c and 52% along c, a contrast of 4 points by the unrounded values.", "The absorption of a small sphere of it in water has no strong, clear peak between 0.5 and 5 eV, but rises to 60 μm² per μm³ by 5 eV. The sphere's plasmon needs ε₁ near −3.5 and a small ε₂.", "From 1.12 eV to 1.82 eV, ε₁ is negative for one polarisation and positive for another, and that is the widest of several such stretches. But to count as hyperbolic it has to be larger in size than ε₂ in both, and no such range is 0.05 eV wide. Within that stretch it comes nearest at 1.41 eV, where ε is 7.8 + 28i across c and −8.2 + 30i along c.", "The remaining notes are on the crystal's structure and ground state.", "Learned potentials relaxed some other structures of this formula and put them higher, and DFT didn't calculate them, so one may still be lower."]}, "run_times": {"this_property": ["r²SCAN single point with independent-particle optics (8 atoms, 512 k-points, 118 bands, k·p interpolation between the k-points): 74 s on 4 vCPUs (AMD EPYC)."]}}